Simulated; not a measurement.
{"formula": "C13H8F2N4S", "space_group": "C2/c", "property": "relaxed structure and formation energy", "method": {"name": "r²SCAN+rVV10", "program": "dft", "known_error": "On molecular and organic crystals with hydrogen in our tests, none with a Hubbard U, it put 14 formation energies 0.1 eV per atom below their measured enthalpies, and made volumes 5% too small, on average. Its competing phases and elements may have used any of our builds. Put on one zero, their energies agreed within 0.13 meV per atom in nine of ten, but about one magnetic run in fifty ended in another state."}, "notes": ["A learned potential took the relaxation's first steps, and DFT finished it. No distortion of lower symmetry was looked for, except any that an order of spins or orbitals brings, so the crystal may be unstable against one.", "The hull is built from a list of measured and predicted phases of these elements, in the same method. Most of those were relaxed by a learned potential and then loosely by DFT, which in a few left the potential's cell as it was.", "The formation energy leaves out zero-point energy, which matters with so much hydrogen.", "The cohesive energy is relative to free atoms, and not to free molecules.", "An organic compound can lie far above the hull and still keep, since its bonds change only over high barriers.", "The groups are judged by their atoms' distances, and leave out bonds to metals.", "A label such as C1 counts that element's sites, in the structure's order.", "The formation energy is relative to graphite, H₂ molecules, N₂ molecules, orthorhombic S₈ and F₂ molecules.", "Our list of phases has no other structure of this formula, so none was compared."], "caution": "Some of these results are doubtful; see the notes after them.", "values": {"formation_energy_eV_per_atom": -0.012, "energy_above_hull_meV_per_atom": 404, "cohesive_energy_eV_per_atom": 5.12, "band_gap_eV": 1.49, "gap_is_direct": false, "least_direct_gap_eV": 1.51, "density_g_per_cm3": 1.57, "volume_Å3_per_atom": 10.97, "magnetic_order": "none", "covalent_groups_of_non_metals_per_formula_unit": {"C13H8F2N4S": 1}, "dimensions_of_bonding": 0, "is_polar": false, "nearest_neighbours_Å": {"C–H": 1.08, "N–N": 1.31, "C–F": 1.34, "C–N": 1.37, "C–C": 1.38, "C–S": 1.69}, "neighbours": {"C1": "2 N at 1.37 Å (110° apart) and 1 S at 1.69 Å", "C2, C5, C6 and C7": "1 H at 1.08 to 1.09 Å and 2 C at 1.38 to 1.39 Å (C–C–C 117 to 121°)", "C3": "2 C at 1.39 Å and 1 N at 1.42 Å", "C4": "1 F at 1.34 Å and 2 C at 1.38 Å", "H1, H2, H3 and H4": "1 C at 1.08 to 1.09 Å", "N1": "2 N at 1.31 and 1.34 Å and 1 C at 1.42 Å", "N2": "1 N at 1.31 Å and 1 C at 1.37 Å (N–N–C 105°)", "S": "1 C at 1.69 Å", "F": "1 C at 1.34 Å"}, "lowest_mixture_of_other_formulas": [{"formula": "C", "share_of_atoms": 0.464}, {"formula": "NH4F", "space_group": "P-43m", "share_of_atoms": 0.429, "formation_energy_eV_per_atom": -0.962, "structure_is_from": "our own calculations"}, {"formula": "N2", "space_group": "P4_2/mnm", "share_of_atoms": 0.071, "formation_energy_eV_per_atom": -0.047, "structure_is_from": "the Materials Project"}, {"formula": "S", "share_of_atoms": 0.036}], "energy_above_that_mixture_meV_per_atom": 404}, "structure": {"cell": {"a": 14.465, "b": 12.467, "c": 6.817, "beta": 92.03}, "sites": [["C", "4e", 0, 0.0034, 0.25], ["C", "8f", 0.0703, 0.3295, 0.9284], ["C", "8f", 0.1029, 0.2488, 0.8087], ["C", "8f", 0.13, 0.4133, 0.9711], ["C", "8f", 0.1914, 0.2499, 0.7364], ["C", "8f", 0.2195, 0.4174, 0.9065], ["C", "8f", 0.2497, 0.3348, 0.7877], ["H", "8f", 0.0019, 0.3281, 0.9873], ["H", "8f", 0.1798, 0.1633, 0.2619], ["H", "8f", 0.214, 0.1848, 0.6448], ["H", "8f", 0.2352, 0.0166, 0.052], ["N", "8f", 0.0459, 0.1581, 0.7651], ["N", "8f", 0.0769, 0.0595, 0.775], ["S", "4e", 0, 0.1388, 0.25], ["F", "8f", 0.0983, 0.4941, 0.0808]], "relaxed_in": "r²SCAN+rVV10", "before_relaxation": {"source": "a measured one from the Crystallography Open Database", "space_group": "C2/c", "cell": {"a": 14.5, "b": 12.656, "c": 6.907, "beta": 92.93}, "sites": [["C", "4e", 0, 0.0041, 0.25], ["C", "8f", 0.0727, 0.3255, 0.9266], ["C", "8f", 0.1032, 0.2459, 0.8084], ["C", "8f", 0.1328, 0.4078, 0.9647], ["C", "8f", 0.1899, 0.2461, 0.7339], ["C", "8f", 0.2204, 0.4112, 0.8976], ["C", "8f", 0.2488, 0.33, 0.782], ["H", "8f", 0.0134, 0.3234, 0.9786], ["H", "8f", 0.1908, 0.1687, 0.2654], ["H", "8f", 0.2087, 0.1906, 0.6522], ["H", "8f", 0.2394, 0.0316, 0.0696], ["N", "8f", 0.0456, 0.1556, 0.7679], ["N", "8f", 0.0768, 0.0578, 0.7794], ["S", "4e", 0, 0.1377, 0.25], ["F", "8f", 0.1035, 0.4882, 0.0748]]}}, "measured": ["Measured at 100 K: a = 14.500 Å, b = 12.656 Å, c = 6.907 Å and β = 92.93° (Acta Crystallographica E, 2009; COD 2222821). The relaxed volume is 3.0% smaller. In the measured cell, the relaxed fractional coordinates put every atom but H within 0.12 Å of its measured place, and every H within 0.24 Å. A measured place of H is often rough, above all where it was found with X-rays, which hardly see H and put it too near the atom that it is bonded to."], "notes_on_the_results": {"notes": ["The strongest bonds, judged by their lengths, form separate C₁₃H₈N₄SF₂ groups, and the shortest contact between those is H–H at 2.61 Å. Between atoms other than H it is C–F at 2.92 Å.", "The NH₄F in the mixture lies 11 meV per atom below a measured form, which is in space group P6_3mc (COD 2107259).", "No moments survive from a start with parallel spins.", "The band gap is indirect, from the zone-boundary point k = (1, 0, 0) to Γ. The least direct gap lies at Γ. Here k is in the reciprocal axes of the conventional cell.", "In our tests on crystals of molecules, so narrow a gap in r²SCAN+rVV10 was typically 25 to 40% narrower than HSE06's, which may itself be too narrow."]}, "run_times": {"relaxation_and_ground_state": ["The learned potential PET-MAD, first guess at the structure, which DFT may not use (56 atoms): 30 s on 4 vCPUs (AMD EPYC).", "r²SCAN+rVV10 single point (56 atoms, 16 k-points, spin-polarised): 12 s on 16 vCPUs (AMD EPYC).", "r²SCAN+rVV10 relaxation, 2 runs (56 atoms): 14 s (64 k-points, 2 steps) and 40 s (16 k-points, 13 steps) on 16 vCPUs (AMD EPYC).", "r²SCAN+rVV10 single point with band energies, 2 runs (56 atoms, 16 k-points): 12 s (bands at 14 k-points) and 22 s (bands at 58 k-points) on 16 vCPUs (AMD EPYC).", "Together these used 29 vCPU-minutes."]}}